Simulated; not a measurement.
{"formula": "Zr2Zn3Ga3", "space_group": "Pmmm", "property": "orbital make-up of the electronic states", "method": {"name": "r²SCAN, with Löwdin's projections of the states", "program": "our DFT code", "known_error": "In our tests on 61 crystals, our DFT code and VASP agreed within 0.05 eV on a centre and 1 point on a share nine times in ten, but another choice of orbitals often changes a share by 10 to 60% of itself, and typically moves a centre by 0.1 eV, or by 0.3 for an early metal's d and 0.7 for a metal's p."}, "notes": ["Our DFT code projects the states on free atoms' orbitals, made orthogonal by Löwdin's method, and our own script averages over energy, so counts and shares are approximate.", "A shell's centre is the mean energy of the middle 80% of its filled states, over all its element's atoms, and its marks are the means around their 10% and 90% points. Its count includes its share of the bonds, so a formally empty shell has one too.", "In our tests against measurement (in arXiv:1505.05245 and arXiv:2007.11150), r²SCAN put the d states of Zn and Cd 1.6 to 3.2 eV too high.", "Energies are from the Fermi level, and states are counted down to −17 eV. A shell may have gaps between its marks, so its centre is a mean and needn't be a level. Weight in a distant band can pull a mark far out, and the centre too.", "Densities of states are of both spins, and are converged to about 5%, except beside narrow peaks and in dips. Those at the Fermi level are averaged over about 0.1 eV, so beside a steep edge they take in its tail.", "The rest of the states lies in shells that aren't named, such as most elements' outer s, or in no orbital, as between the atoms. Most metals' empty p shells aren't projected on, so their neighbours' counts and shares take in part of that weight."], "structure": {"cell": {"a": 3.995, "b": 4.035, "c": 8.153}, "sites": [["Zr", "2q", 0, 0, 0.2542], ["Zn", "1b", 0.5, 0, 0], ["Zn", "1e", 0, 0.5, 0], ["Zn", "1g", 0, 0.5, 0.5], ["Ga", "1d", 0.5, 0, 0.5], ["Ga", "2t", 0.5, 0.5, 0.2407]], "relaxed_in": "r²SCAN", "starting_structure": "a calculated one from the Materials Project"}, "values": {"filled_shells": {"Zr 4d": {"electrons_per_atom": 3.7, "centre_eV": -2.2, "lower_mark_eV": -6.2, "upper_mark_eV": -0.5}, "Zn 3d": {"electrons_per_atom": 9.9, "centre_eV": -7.52, "lower_mark_eV": -7.9, "upper_mark_eV": -7.2}, "Ga 4s": {"electrons_per_atom": 1.2, "centre_eV": -6.71, "lower_mark_eV": -9.4, "upper_mark_eV": -3.2}, "Ga 4p": {"electrons_per_atom": 2.5, "centre_eV": -3.39, "lower_mark_eV": -7.7, "upper_mark_eV": -1.0}}, "states_at_the_fermi_level_per_eV_per_atom": 0.23, "mean_states_per_eV_per_atom_in_ranges_from_the_fermi_level": {"−1.5 to 0 eV": 0.42, "−0.3 to 0 eV": 0.27, "0 to 0.3 eV": 0.22, "0 to 1.5 eV": 0.26}, "shares_at_the_fermi_level_percent": {"Zr 4d": 61, "Ga 4p": 23, "Ga 4s": 2, "Zn 3d": 2, "the rest": 13}, "states_at_the_fermi_level_per_eV_per_atom_of_its_element": {"Zr 4d": 0.58, "Zn 3d": 0.009, "Ga 4s": 0.011, "Ga 4p": 0.14}}, "ground_state": {"method": "r²SCAN", "program": "our DFT code", "energy_above_hull_meV_per_atom": 0, "magnetic_order": "none"}, "notes_on_the_results": {"notes": ["Within 1.5 eV of the Fermi level the density of states, per eV and atom and averaged over about 0.1 eV, is highest (0.76) at the lower end of that range. Within 1.5 eV of the Fermi level it is lowest (0.20) at +0.85 eV."]}, "run_times": {"this_property": ["Our DFT code, r²SCAN single point with density of states (8 atoms, 405 k-points, 2,176-point k-mesh for the density of states): 19 s on 16 vCPUs (AMD EPYC)."]}}